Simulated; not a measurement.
{"formula": "K3Bi2ScSe6", "space_group": "C2/m", "property": "spin–orbit splittings at the band edges", "method": {"name": "r²SCAN with spin–orbit coupling", "program": "dft", "known_error": "In our tests on 11 semiconductors with no atom heavier than tellurium, r²SCAN's split-off energies were typically 5% under the measured ones (in Carrier and Wei, arXiv:cond-mat/0403409), while its gaps are usually too narrow, and its spin splittings have had only one test against measurement (Sakano et al., arXiv:1205.3005)."}, "notes": ["The bands, and so the gap, were made self-consistent with spin–orbit coupling, with no atom moved.", "The crystal has an inversion, which with time reversal keeps every level twofold, so no band's spins are split.", "Coordinates of k are in the reciprocal axes of the conventional cell.", "The remaining notes are on the crystal's structure and ground state.", "Without spin–orbit coupling, the gap in r²SCAN+rVV10 of a compound of Pb, Bi or Po can be far wider than the real one, as it is in PbTe and Bi₂Te₃.", "With spin–orbit coupling a gap in r²SCAN+rVV10 is usually too narrow, so it needn't be nearer the real one than the gap without."], "values": {"r²SCAN_gap_without_the_coupling_eV": 2.04, "r²SCAN_gap_with_the_coupling_eV": 1.48, "valence_top_at": "zone-boundary point k = (0.5, 0.5, 0)", "conduction_bottom_at": "zone-boundary point k = (0, 0, 0.5)", "valence_spin_splitting_meV": 0, "valence_spin_splitting_coefficient_α_eV_Å": 0, "conduction_spin_splitting_meV": 0, "conduction_spin_splitting_coefficient_α_eV_Å": 0}, "structure": {"cell": {"a": 7.243, "b": 12.543, "c": 7.923, "beta": 107.78}, "sites": [["K", "2a", 0, 0, 0], ["K", "4g", 0, 0.327, 0], ["Bi", "4h", 0, 0.1658, 0.5], ["Sc", "2d", 0, 0.5, 0.5], ["Se", "4i", 0.2561, 0, 0.7095], ["Se", "8j", 0.226, 0.3429, 0.7071]], "relaxed_in": "r²SCAN+rVV10", "starting_structure": "a calculated one from the Alexandria database"}, "ground_state": {"method": "r²SCAN+rVV10", "program": "dft", "energy_above_hull_meV_per_atom": 5, "magnetic_order": "none"}, "notes_on_the_results": {"notes": ["Without the coupling, the conduction edge at the zone-boundary point k = (0, 0, 0.5) has three levels within 743 meV. With it, the second pair of levels there lies 1.01 eV higher than the first, and the third 1.31 eV higher. The closest fit to one threefold level has a split-off energy of 936 meV. That doesn't count as a value, since levels so far apart may be unrelated, and fit by chance.", "Without the coupling, the valence edge isn't a threefold level that lies clear of the other bands, so it gets no split-off energy."]}, "run_times": {"this_property": ["r²SCAN single point, 2 runs (12 atoms): 13 s (30 k-points) and 27 s (5×5×5 k-mesh) on 4 vCPUs (Intel Xeon).", "r²SCAN single point with band energies (12 atoms, 30 k-points, bands at 70 k-points): 15 s on 16 vCPUs (Intel Xeon).", "r²SCAN single point with band energies (12 atoms, 30 k-points, bands at 32 k-points): 21 s on 4 vCPUs (Intel Xeon).", "r²SCAN+SOC single point with band energies (12 atoms, 30 k-points, with a search for the band edges over many further k-points): 13 s on 16 vCPUs (AMD EPYC).", "Together these used 12 vCPU-minutes."]}}